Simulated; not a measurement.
{"formula": "K2TlGaCl4", "space_group": "P2/m", "property": "refractive index and optical absorption", "method": {"name": "r²SCAN+rVV10 by independent particles, moved to HSE06's gap, without excitons, local fields, phonons or spin–orbit coupling", "program": "dft", "known_error": "In our tests on 54 crystals with direct gaps over 1.2 eV, it missed the refractive index measured below the gap by 3% on average, while Abbe numbers were about a quarter too high, and absorption near the edge was often only half the measured."}, "notes": ["If p, d or f levels of Tl form a band edge, spin–orbit coupling mixes them, which can shrink the spread between polarisations.", "The onsets rest on HSE06's gap, which is too narrow in such halides, and leave out excitons, which lower a real edge and so take back part of that error. In our tests on five, that gap lay from 1.5 eV under the measured edge of absorption to 0.3 above it.", "In our tests on five halides of Tl or Pb, HSE06's gap with the coupling was 0.4 to 1.0 eV narrower than the measured one.", "Coordinates of k are in the reciprocal axes of the conventional cell.", "The remaining notes are on the crystal's structure and ground state.", "Without spin–orbit coupling, the gap in r²SCAN+rVV10 of a halide of Tl or Pb is typically about 10% too narrow."], "caution": "Some of these results are doubtful; see the notes after them.", "values": {"refractive_index_at_long_wavelengths": 1.82, "electronic_permittivity": 3.33, "refractive_index_at_589_nm": 1.87, "birefringence_at_long_wavelengths": 0.004, "birefringence_at_589_nm": 0.004, "abbe_number": 24, "onset_of_direct_absorption_at_1_per_μm_eV": 4.48, "onset_above_band_gap_eV": 0.14, "onset_of_direct_absorption_at_10_per_μm_eV": 4.98, "direct_absorption_at_589_nm_per_μm": 0, "efficiency_of_an_ideal_solar_cell_0.5_μm_thick_by_direct_absorption_percent": 0.0}, "structure": {"cell": {"a": 7.636, "b": 4.39, "c": 7.61, "beta": 109.36}, "sites": [["K", "1a", 0, 0, 0], ["K", "1f", 0, 0.5, 0.5], ["Tl", "1e", 0.5, 0.5, 0], ["Ga", "1g", 0.5, 0, 0.5], ["Cl", "2m", 0.2447, 0, 0.7397], ["Cl", "2n", 0.2508, 0.5, 0.2585]], "relaxed_in": "r²SCAN+rVV10", "starting_structure": "a calculated one from the Alexandria database"}, "ground_state": {"method": "r²SCAN+rVV10", "program": "dft", "energy_above_hull_meV_per_atom": 106, "magnetic_order": "none"}, "notes_on_the_results": {"notes": ["Every transition is moved up by 0.63 eV, which makes the least direct gap 4.37 eV, as in HSE06. The band gap in HSE06 is 4.35 eV, and without phonons nothing is absorbed between the two.", "The transition across r²SCAN+rVV10's least direct gap, at the zone-boundary point k = (0.5, 0, 0), is allowed: its Kane energy 2|p|²/m is 1.16 eV, as a mean over polarisations.", "Some polarisation reaches 1 per μm at 4.39 eV, and at 4.93 eV all of them do, a spread of 0.54 eV. The first polarisation lies nearly perpendicular to the bc plane and the last along b, 90° apart.", "Up to 11 eV, the mean ε₂, smoothed by 0.1 eV, has peaks of 2.9 at 5.3 eV, 7.4 at 6.6 eV, 4.5 at 7.9 eV and 2.8 at 9.4 eV.", "Spin–orbit coupling, which is left out, narrows the least direct gap by 0.09 eV, and may move the onsets by as much."]}, "run_times": {"this_property": ["HSE06 single point with band energies (8 atoms, 30 k-points, bands at 8 k-points): 14 s on 16 vCPUs (Intel Xeon).", "r²SCAN+rVV10 single point with independent-particle optics (8 atoms, 80 k-points, 79 bands, k·p interpolation between the k-points): 20 s on 4 vCPUs (AMD EPYC).", "r²SCAN+rVV10 single point with independent-particle optics (8 atoms, 80 k-points, 1 k-point for the optics, 21 empty bands): 12 s on 4 vCPUs (AMD EPYC).", "Together these used 5.9 vCPU-minutes."]}}